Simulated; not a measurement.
{"formula": "KZn2(BO3)Cl2", "space_group": "R32", "property": "point defect", "of": {"defect": "O vacancy"}, "method": {"name": "r²SCAN supercell at one k-point, searched from several starting structures in PBEsol, corrected for its size, and set against HSE06's band edges", "program": "VASP 6.6.1, with our DFT code for the band edges and the permittivity, and pydefect 0.10.1 for the correction", "known_error": "Seven anion vacancies' levels were 0.6 eV from measured ones on average; formation energies were 0.5 eV off for Schottky and Frenkel pairs, nearly all in halides, and a like calculation of neutral oxygen vacancies was 0.8 eV off."}, "notes": ["Charges from +2 to 0 were calculated, in a supercell of 54 atoms whose images lie 9.9 Å apart. There, at one mean-value k-point, away from Γ, VASP relaxed five defect structures with PBEsol, and then, with r²SCAN, the best at each charge that the defect held. A relaxation stops, often at its first step in the second functional, once it is predicted to gain under 4 meV more in the first or 8 meV in the second, and that gain is counted. One that runs out of steps may have up to 50 meV left. The size correction (after Kumagai and Oba) uses a static permittivity of 4.6 to 5.6 by axis.", "The remaining notes are on the crystal's structure and ground state.", "The gap in r²SCAN is typically 20 to 30% too narrow, by our tests."], "caution": "Some of these results are doubtful; see the notes after them.", "structure": {"cell": {"a": 4.948, "c": 26.383}, "sites": [["K", "3a", 0, 0, 0], ["Zn", "6c", 0, 0, 0.1944], ["B", "3b", 0, 0, 0.5], ["O", "9e", 0.2774, 0, 0.5], ["Cl", "6c", 0, 0, 0.2798]], "relaxed_in": "r²SCAN", "starting_structure": "a calculated one from the Materials Project"}, "values": {"host_band_gap_eV": 5.59, "stable_charges": [2, 0], "further_charges_may_be_stable": true, "transition_levels": [{"charges": "+2/0", "above_valence_band_eV": 2.22, "below_conduction_band_eV": 3.37}], "formation_energy_with_fermi_level_at_valence_band_top_eV": {"+2": -2.47, "+1": 0.12, "0": 1.97}, "formation_energy_with_fermi_level_in_mid_gap_eV": 1.97, "growth_for_these_energies": {"favours_the_defect": "most", "chemical_potentials_from_elements_at_0_K_eV": {"O": -3.38}, "in_equilibrium_with": ["elemental Zn", "solid Zn₄B₆O₁₃ from the Materials Project", "solid K₂ZnCl₄"]}, "opposite_growth": {"chemical_potentials_from_elements_at_0_K_eV": {"O": -1.1}, "in_equilibrium_with": ["O₂ gas at 1000 K and 1 bar"], "adds_to_formation_energy_eV": 2.28}, "capture_of_a_carrier": {"charge_before": 2, "captures": "electron", "zero_phonon_line_eV": 3.0, "relaxation_energy_eV": 1.76, "mean_phonon_energy_meV": 27, "huang_rhys_factor": 65.9, "classical_barrier_to_nonradiative_capture_eV": 0.22, "emission_peak_if_radiative_eV": 1.24, "emission_width_at_300_K_eV": 0.74}}, "ground_state": {"method": "r²SCAN", "program": "our DFT code", "energy_above_hull_meV_per_atom": 0, "magnetic_order": "none"}, "notes_on_the_results": {"notes": ["Aligned by the mean electrostatic potential, HSE06's valence-band top lies 0.91 eV below r²SCAN's, and its conduction-band bottom 0.34 eV above r²SCAN's, whose gap is 4.34 eV with the supercell's settings. Unless it is said below, a deep level stays put while those edges move, so its depth changes by that edge's shift.", "The level (+2/0) takes more than one electron at once (negative U), and there the charge +1 lies 0.37 eV higher.", "At a charge of +2, its nearest B (at first 1.37 Å away) moves about 0.6 Å outwards. At a charge of 0, its nearest B (at first 1.37 Å away) moves about 0.15 Å inwards.", "At a charge of +2 the defect can capture an electron from the conduction-band bottom, which frees 3.00 eV. The atoms then move, by 8.3 amu^½ Å in mass-weighted distance, and give 1.76 eV to phonons, so the emission peaks at 1.24 eV. Of that relaxation, 0.32 eV is the correction for the cell's size, mostly for the ions' polarisation beyond it. The motion and its forces are only those within the cell. By the forces that set off that motion, the phonons' mean energy is 27 meV, and so the Huang–Rhys factor is 66. That makes the band 0.51 eV wide at half its height in the cold, and 0.74 eV at 300 K. The two states' parabolas cross 0.22 eV up, which is the classical barrier to capture without light. Any error in HSE06's gap passes into these energies. This capture is at the level (+2/+1), 2.59 eV above the valence-band top and 3.00 eV below the conduction-band bottom. That isn't among the levels above, since the state at a charge of +1 misses being stable by 0.37 eV where it comes nearest. In that state, with one unpaired electron and 67% of the atoms' spin on one B, two Zn and two O, its nearest B (at first 1.37 Å away) moves about 0.1 Å outwards. Stiff modes rule the phonons' mean energy, so the Huang–Rhys factor is a lower bound. In our tests in GaN, this method's emission peaks were 0.15 to 0.9 eV too low.", "No run was made at a negative charge, since the search stops where PBEsol shows no level of the defect's own for more electrons, so such a state isn't ruled out.", "With the Fermi level at the valence-band top, Cl on O's site and a distant vacancy of Cl together cost 0.6 eV less, so there this vacancy may turn into such a pair.", "Cl₂ and O₂ are taken as no richer than at 1000 K and 1 bar, and all else is at 0 K. With the Fermi level less than 1.24 eV above the valence-band top its energy is below zero, so it would form until it had pushed the Fermi level back.", "HSE06 often makes so wide a gap too narrow, by a few tenths of an eV or, in the widest, by over 2 eV, so levels may lie further from one edge or both than is given, and one just inside the true gap may be missed. The edges' error also passes into the formation energies of charged states, and of those with a shallow or localised carrier."]}, "run_times": {"this_property": ["Our DFT code, r²SCAN single point (9 atoms, 50 k-points): 5 s on 4 vCPUs (AMD EPYC).", "Our DFT code, HSE06 single point with band energies (9 atoms, 32 k-points, bands at 1 k-point): 23 s on 16 vCPUs (AMD EPYC).", "Our DFT code, r²SCAN single point with band energies (9 atoms, 108 k-points, bands at 4 k-points): 5 s on 4 vCPUs (AMD EPYC).", "Our DFT code, r²SCAN DFPT Γ-point phonons, permittivity and Born charges with their ground state (9 atoms, 50 k-points, further k-points of its own for the field's response): 16 s on 16 vCPUs (AMD EPYC).", "pydefect, finite-size charge corrections, 8 runs: 2 to 3 s each on 4 vCPUs, summing to 18 s.", "Its runs, timed or not, include those on the perfect crystal, and any on an element, but not those behind its hull of competing phases."]}}